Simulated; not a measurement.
{"formula": "Ni5Ir3", "space_group": "P4/mmm", "property": "plasma frequency and Fermi velocity", "method": {"name": "r²SCAN", "program": "The DFT code and BoltzTraP2 26.3.1", "known_error": "In our tests on 28 metals, its plasma frequencies missed the measured ones by 13% in the median and were mostly too high, most of all in the magnets Fe and FeSn, at 1.7 and 2.6 times the measured."}, "notes": ["BoltzTraP2 interpolated the bands from 1330 irreducible k-points. The sums over the Fermi surface are at 300 K, without spin–orbit coupling. The plasma frequency is Drude's, unscreened. All electrons are taken to have one mean free path λ, which isn't calculated. Correlations that make electrons heavier are left out.", "These are the figures of the magnetic order that is given, and can change much with that order.", "The remaining notes are on the crystal's structure and ground state.", "r²SCAN can give a metal moments that are too large, or that the real one lacks, and can choose the wrong order."], "values": {"plasma_frequency_eV": 5.97, "rms_fermi_velocity_1e5_m_per_s": 3.69, "resistivity_times_mean_free_path_1e-16_ohm_m2": 6.31, "lowest_plasma_frequency_eV": 5.17, "highest_plasma_frequency_eV": 6.34, "resistivity_times_mean_free_path_along_best_axis_1e-16_ohm_m2": 5.52, "resistivity_times_mean_free_path_along_worst_axis_1e-16_ohm_m2": 8.81, "spin_polarisation_of_current_percent": 6}, "structure": {"cell": {"a": 2.657, "c": 13.689}, "sites": [["Ni", "1a", 0, 0, 0], ["Ni", "2g", 0, 0, 0.2294], ["Ni", "2h", 0.5, 0.5, 0.1137], ["Ir", "1b", 0, 0, 0.5], ["Ir", "2h", 0.5, 0.5, 0.3585]], "relaxed_in": "r²SCAN", "starting_structure": "a calculated one from the Alexandria database"}, "ground_state": {"method": "r²SCAN", "program": "dft", "energy_above_hull_meV_per_atom": 75, "magnetic_order": "ferromagnetic"}, "notes_on_the_results": {"notes": ["The plasma frequency is 6.34 eV in the ab plane and 5.17 along c, with a root mean square of 5.97.", "The resistivity times λ is 5.52 × 10⁻¹⁶ Ω m² in the ab plane and 8.81 along c, with a harmonic mean of 6.31.", "The mean plasma frequency is 4.35 eV for the majority spin and 4.09 eV for the minority spin, which add in squares. In these sums the two spins have 0.24 and 0.97 states per eV and atom, with root-mean-square velocities of 5.98 and 2.83 × 10⁵ m/s. With one relaxation time, the current's spin polarisation is 6%, in favour of the majority spin."]}, "run_times": {"this_property": ["r²SCAN single point with band energies, 10 runs (8 atoms, 900 k-points, spin-polarised): from 15 s (bands at 98 k-points) to 27 s (bands at 320 k-points) on 16 vCPUs (AMD EPYC), summing to 3.4 min.", "BoltzTraP2, band interpolation and Boltzmann transport, 4 runs (8 atoms, 29 bands): from 17 s (98 irreducible k-points) to 34 s (1,330 irreducible k-points) on 4 vCPUs (AMD EPYC), summing to 1.8 min.", "Together these used 62 vCPU-minutes."]}}